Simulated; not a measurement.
{"step": "cyclo[C(CH2CH3)(SiI2)CHCHCHCH]* → (EtCp)* + SiI2*", "abbreviations": {"EtCp": "ethylcyclopentadienyl, C7H9"}, "face": "NiSi(010)", "about": "Part of a network of reactions for the thermal atomic layer deposition of NiSi on itself. The slab was cut from the crystal at rev-vdW-DF2's lattice (a = 5.156, b = 3.364, c = 5.600 Å), and is 6.7 Å thick, with its lowest 40% of atoms held and Ni and Si outermost. In rev-vdW-DF2 its surface energy is 16% above that of the lowest face that was tried, (111), at chemical potentials midway between those of the film's equilibria with its two neighbouring solids. In rev-vdW-DF2's tests of this slab with Cl, CO and an adatom, a finer k-mesh than the energies' moved an energy of adsorption by up to 0.01 eV (0.9%), a wider cell (where the site was the same) by 0.05 eV (3.9%), and more held layers by 0.03 eV (2.3%), where the percentages are of those energies' mean size. Large adsorbates in the wide cell also shift the top atoms sideways, by up to 0.5 Å, which those tests don't cover. ", "method": "Plane-wave PAW DFT in our DFT code. rev-vdW-DF2 made the structures and vibrations, from starts that learned potentials proposed, and r²SCAN+rVV10, optB88-vdW and RPBE are single points on those structures. optB88-vdW is close kin to rev-vdW-DF2, so their agreement shows little, and RPBE has no dispersion, so it binds large fragments too weakly. A star marks what is adsorbed. Each fragment is alone in its cell on a clean face, where a film that grows is crowded and rough. Energies are electronic, with no zero-point energy unless they say so. The slab is Ni60Si60, with its lowest 48 atoms held, in a cell of 1.73 nm² by 25 Å, with a dipole correction. Its k-mesh is 2×2 shifted for structures and 3×3 shifted for energies, which are extrapolated from a Gaussian smearing of 0.2 eV. Each energy had a search for lower electronic states. rev-vdW-DF2's also tested for a magnet, and the other methods have spin only where it found one. Wavenumbers are with the slab held still, so by the reduced mass the stretch of a bond to one of its atoms is too low, by up to about half where that atom is much the lighter. Reactants and products are each at their lowest found, and apart, from runs that aren't among those timed here. Atoms count as bonded within 1.22 times the sum of their covalent radii plus 0.1 Å, and hollows of different stacking aren't told apart.", "search": "The learned potential PET-MAD began 18 scans and 40 guesses with the bonds half made, and refined the lowest, which it also tried at 24 other places. Another learned potential climbed from 32 copies of the lowest tops. DFT tried 2 of the lowest paths, and a lower one may exist. Moves between sites and conformers are taken to be faster than the step. One calculator jumped between all these structures, which is the likely cause of any warning on its trajectory's energy.", "known_errors": ["Against 15 barriers of small molecules on Ru, Rh, Ir and NiAl, derived from measurements (three are those of functionals that match molecular beams, one of them RPBE), the mean absolute error was 0.41 eV (46% of the mean size) in rev-vdW-DF2, 0.50 (55%) in r²SCAN+rVV10, 0.35 (39%) in optB88-vdW and 0.16 (18%) in RPBE. On average rev-vdW-DF2 put the 7 from the gas 0.56 eV (77%) too low, the 5 splittings on the surface 0.29 eV (31%) too low and the 3 recombinations 0.28 eV (22%) too high. In rev-vdW-DF2, 29 differences between them of over 0.2 eV (0.87 on average) were 58% off, and 86% had the right sign. So rev-vdW-DF2 missed our pass mark (0.2 eV and 25%, with differences under 50% off and 85% right in sign). RPBE met it. Trends between faces are barely tested. No measured case had a halogen, a precursor or a large ligand, or was on Mo or a silicide.", "A random 162 steps were searched again on PET-MAD alone, about three times as hard and from another seed. In rev-vdW-DF2 its top was over 0.1 eV lower (about 14% of a typical barrier) in 24, and that much higher in 11. Only 10 of the lower ones were converged saddles that lead to the products, and those were at most 0.5 eV lower.", "As a test of the program alone, VASP made r²SCAN+rVV10 single points on the same structures for 1099 steps of smaller fragments without spin. Its barriers differed from our DFT code's by a mean 0.004 eV (0.6% of their mean size), and by at most 0.03."], "outcome": "On the lowest proposed path DFT couldn't converge this step's saddle, so the barrier is only an estimate, which may be too high or too low. The top is no stationary point: DFT relaxed it with its reacting coordinates held where PET-MAD's path was highest, and with springs on any other bond within the adsorbate that was about to part. ", "reaction_energy_eV": {"rev-vdW-DF2": -0.44, "r²SCAN+rVV10": -0.57, "optB88-vdW": -0.44, "RPBE": -0.55, "range": "0.13 eV, 26% of their mean size (0.13 eV without RPBE)", "signs": "agree"}, "in_rev-vdW-DF2": {"apart": {"cyclo[C(CH2CH3)(SiI2)CHCHCHCH]*": "Si to 2 Ni and 1 Si; I to 1 Ni; C to 1 Ni (×2); C to 1 Si (×2)", "(EtCp)*": "C to 1 Si (×3); C to 1 Ni (×2)", "SiI2*": "I to 1 Ni (×2); Si to 2 Si"}, "at_the_top": {"bonds_to_the_slab_Å": {"Si9–Ni(s)": [2.19], "Si9–Si(s)": [2.66], "I11–Ni(s)": [2.8], "C14–Ni(s)": [2.17], "C16–Si(s)": [1.94], "C18–Si(s)": [1.98]}, "own_bonds_Å": {"C1–C5": 1.54, "C5–C8": 1.5, "Si9–I10": 2.59, "Si9–I11": 2.61, "C8–C12": 1.43, "C12–C14": 1.4, "C14–C16": 1.52, "C8–C18": 1.5, "C16–C18": 1.57}, "bader_charge_e": -1.16, "bader_charges_e": {"C1": 0.03, "C5": 0.07, "C8": -0.09, "Si9": 0.76, "I10": -0.39, "I11": -0.35, "C12": -0.07, "C14": -0.12, "C16": -0.6, "C18": -0.54}, "work_function_eV": {"clean": 5.02, "with_it": 4.53}, "d_band_centre_of_the_bonded_atoms_when_clean_eV": -1.77, "largest_move_of_a_slab_atom_Å": 0.28, "wavenumbers_cm-1": "198i 9 28 37 46 54 57 91 109 116 148 182 219 229 257 272 317 335 351 422 585 592 659 731 759 788 837 876 884 931 954 973 1007 1025 1056 1095 1118 1154 1193 1214 1279 1289 1347 1355 1386 1423 1442 1452 2844 2928 2942 2972 3005 3013 3016 3045 3094"}}, "notes": ["Whatever has over nine atoms other than H is in a wider cell than the rest. Each energy is taken against its own cell's clean slab."], "run_times": ["a search for a fragment's poses with the learned potential PET-MAD (139 atoms): 859 s on 16 vCPUs (AMD EPYC).", "a search for a step's saddles with the learned potential PET-MAD (139 atoms): 2,610 s on 16 vCPUs (Intel Xeon).", "rev-vdW-DF2 search for a saddle and its ends in our DFT code, with the learned potential PET-MAD choosing the steps, 2 runs (139 atoms): 691 to 12,897 s each on 16 vCPUs (AMD EPYC, Intel Xeon).", "rev-vdW-DF2 relaxation of a slab in our DFT code (120 atoms): 128 s on 16 vCPUs (Intel Xeon).", "rev-vdW-DF2 single point on a slab in our DFT code, with a search for lower electronic states, 3 runs (120 to 139 atoms): 95 to 1,221 s each on 16 vCPUs (Intel Xeon).", "r²SCAN+rVV10 single point on a slab in our DFT code, with a search for lower electronic states, 2 runs (120 to 139 atoms): 344 to 472 s each on 16 vCPUs (AMD EPYC, Intel Xeon).", "optB88-vdW single point on a slab in our DFT code, with a search for lower electronic states, 2 runs (120 to 139 atoms): 124 to 207 s each on 16 vCPUs (AMD EPYC).", "RPBE single point on a slab in our DFT code, with a search for lower electronic states, 2 runs (120 to 139 atoms): 119 to 201 s each on 16 vCPUs (Intel Xeon).", "searches for saddles and their ends with a learned potential, and not DFT (139 atoms): 31 s on one shared H100.", "rev-vdW-DF2 force constants of an adsorbate by finite differences in our DFT code, 4 runs (139 atoms): 748 to 1,537 s each on 16 vCPUs (AMD EPYC, Intel Xeon)."]}